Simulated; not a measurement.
{"formula": "C28H24O4S4", "space_group": "P-1", "property": "orbital make-up of the electronic states", "method": {"name": "r²SCAN+rVV10, with Löwdin's projections of the states", "program": "our DFT code", "known_error": "In our tests on 61 crystals, our DFT code and VASP agreed within 0.05 eV on a centre and 1 point on a share nine times in ten, but another choice of orbitals often changes a share by 10 to 60% of itself, and typically moves a centre by 0.1 eV, or by 0.3 for an early metal's d and 0.7 for a metal's p."}, "notes": ["Our DFT code projects the states on free atoms' orbitals, made orthogonal by Löwdin's method, and our own script averages over energy, so counts and shares are approximate.", "A shell's centre is the mean energy of the middle 80% of its filled states, over all its element's atoms, and its marks are the means around their 10% and 90% points. Its count includes its share of the bonds, so a formally empty shell has one too.", "Energies are from the valence-band top, and states are counted down to −12 eV. A shell may have gaps between its marks, so its centre is a mean and needn't be a level. Weight in a distant band can pull a mark far out, and the centre too.", "The shares of the highest filled and the lowest empty state are means over any states that are degenerate with them. Those within 0.3 eV can differ, since a flatter band nearby can outweigh that state.", "The rest of the states lies in shells that aren't named, such as most elements' outer s, or in no orbital, as between the atoms.", "The remaining notes are on the crystal's structure and ground state.", "In a crystal of molecules, the gap in r²SCAN+rVV10 was typically 35 to 45% narrower than by G₀W₀ in our tests."], "caution": "Some of these results are doubtful; see the notes after them.", "structure": {"cell": {"a": 8.851, "b": 8.815, "c": 9.764, "alpha": 65.81, "beta": 74.03, "gamma": 63.38}, "sites": [["C", "2i", 0.0247, 0.2083, 0.2498], ["C", "2i", 0.0455, 0.2735, 0.0932], ["C", "2i", 0.0654, 0.7165, 0.991], ["C", "2i", 0.1104, 0.8448, 0.675], ["C", "2i", 0.1583, 0.5893, 0.4165], ["C", "2i", 0.1749, 0.5473, 0.2885], ["C", "2i", 0.2049, 0.7652, 0.9154], ["C", "2i", 0.2258, 0.8297, 0.7573], ["C", "2i", 0.2817, 0.887, 0.0505], ["C", "2i", 0.281, 0.4883, 0.5165], ["C", "2i", 0.3191, 0.4033, 0.2581], ["C", "2i", 0.4215, 0.8322, 0.1414], ["C", "2i", 0.4201, 0.3421, 0.4898], ["C", "2i", 0.4393, 0.2985, 0.3625], ["H", "2i", 0.0467, 0.7023, 0.4367], ["H", "2i", 0.1133, 0.2015, 0.3121], ["H", "2i", 0.1489, 0.3185, 0.0346], ["H", "2i", 0.1307, 0.8949, 0.5527], ["H", "2i", 0.1584, 0.9061, 0.1196], ["H", "2i", 0.2709, 1.0102, 0.9537], ["H", "2i", 0.2666, 0.5223, 0.6153], ["H", "2i", 0.393, 0.9361, 0.1887], ["H", "2i", 0.4328, 0.7056, 0.2336], ["H", "2i", 0.4557, 0.2996, 0.1072], ["H", "2i", 0.4563, 0.1848, 0.9288], ["H", "2i", 0.4851, 0.7417, 0.4318], ["O", "2i", 0.3247, 0.7431, 0.9931], ["O", "2i", 0.3352, 0.3689, 0.1319], ["S", "2i", -0.0021, 0.6639, 0.186], ["S", "2i", 0.3949, 0.9035, 0.6588]], "relaxed_in": "r²SCAN+rVV10", "starting_structure": "a measured one from the Crystallography Open Database"}, "values": {"filled_shells": {"C 2p": {"electrons_per_atom": 2.8, "centre_eV": -5.24, "lower_mark_eV": -9.6, "upper_mark_eV": -1.4}, "H 1s": {"electrons_per_atom": 0.7, "centre_eV": -6.03, "lower_mark_eV": -10.4, "upper_mark_eV": -3.4}, "O 2p": {"electrons_per_atom": 4.5, "centre_eV": -5.18, "lower_mark_eV": -9.8, "upper_mark_eV": -1.6}, "S 3p": {"electrons_per_atom": 3.9, "centre_eV": -2.99, "lower_mark_eV": -7.2, "upper_mark_eV": -0.5}}, "shares_within_0.3_eV_of_the_valence_band_top_percent": {"C 2p": 49, "S 3p": 43, "O 2p": 6, "the rest": 2}, "shares_within_0.3_eV_of_the_conduction_band_bottom_percent": {"C 2p": 84, "S 3p": 3, "H 1s": 1, "O 2p": 1, "the rest": 11}, "shares_of_the_highest_filled_state_percent": {"C 2p": 50, "S 3p": 42, "O 2p": 6, "the rest": 2}, "shares_of_the_lowest_empty_state_percent": {"C 2p": 87, "H 1s": 1, "S 3p": 1, "O 2p": 1, "the rest": 10}}, "ground_state": {"method": "r²SCAN+rVV10", "program": "our DFT code", "energy_above_hull_meV_per_atom": 205, "magnetic_order": "none"}, "notes_on_the_results": {"notes": ["What a shell has below the lowest energy that is counted, as in the 2s bands of N, O and F, is left out, so its count can be short. That limit may run through a band here, so the marks and centres of H 1s may depend on it.", "The remaining notes are on the crystal's structure and ground state.", "Its volume ends 7% smaller than in the measured structure from which it began. The calculation leaves out thermal and zero-point expansion."]}, "run_times": {"this_property": ["Our DFT code, r²SCAN+rVV10 single point with density of states (60 atoms, 48 k-points, 392-point k-mesh for the density of states): 2.8 min on 16 vCPUs (AMD EPYC)."]}}